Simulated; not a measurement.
{"formula": "TiP2S6", "space_group": "Fdd2", "property": "orbital make-up of the electronic states", "method": {"name": "r²SCAN+rVV10, with Löwdin's projections of the states", "program": "our DFT code", "known_error": "In our tests on 61 crystals, our DFT code and VASP agreed within 0.05 eV on a centre and 1 point on a share nine times in ten, but another choice of orbitals often changes a share by 10 to 60% of itself, and typically moves a centre by 0.1 eV, or by 0.3 for an early metal's d and 0.7 for a metal's p."}, "notes": ["Our DFT code projects the states on free atoms' orbitals, made orthogonal by Löwdin's method, and our own script averages over energy, so counts and shares are approximate.", "A shell's centre is the mean energy of the middle 80% of its filled states, over all its element's atoms, and its marks are the means around their 10% and 90% points. Its count includes its share of the bonds, so a formally empty shell has one too.", "Energies are from the valence-band top, and states are counted down to −17 eV. A shell may have gaps between its marks, so its centre is a mean and needn't be a level. Weight in a distant band can pull a mark far out, and the centre too.", "The shares of the highest filled and the lowest empty state are means over any states that are degenerate with them. Those within 0.3 eV can differ, since a flatter band nearby can outweigh that state.", "The rest of the states lies in shells that aren't named, such as most elements' outer s, or in no orbital, as between the atoms. Most metals' empty p shells aren't projected on, so their neighbours' counts and shares take in part of that weight.", "The remaining notes are on the crystal's structure and ground state.", "The gap in r²SCAN+rVV10 is typically 20 to 30% too narrow, by our tests."], "caution": "The crystal's structure or ground state is in some doubt; see the notes after the results.", "values": {"filled_shells": {"Ti 3d": {"electrons_per_atom": 2.6, "centre_eV": -2.48, "lower_mark_eV": null, "upper_mark_eV": -0.9}, "P 3p": {"electrons_per_atom": 2.9, "centre_eV": null, "lower_mark_eV": null, "upper_mark_eV": -2.9}, "S 3p": {"electrons_per_atom": 4.5, "centre_eV": -2.32, "lower_mark_eV": -5.7, "upper_mark_eV": -0.5}}, "shares_within_0.3_eV_of_the_valence_band_top_percent": {"S 3p": 89, "P 3p": 4, "Ti 3d": 2, "the rest": 5}, "shares_within_0.3_eV_of_the_conduction_band_bottom_percent": {"Ti 3d": 76, "S 3p": 17, "P 3p": 2, "the rest": 4}, "shares_of_the_highest_filled_state_percent": {"S 3p": 91, "P 3p": 4, "Ti 3d": 1, "the rest": 4}, "shares_of_the_lowest_empty_state_percent": {"Ti 3d": 78, "S 3p": 14, "P 3p": 2, "the rest": 5}}, "structure": {"cell": {"a": 7.629, "b": 11.147, "c": 21.025}, "sites": [["Ti", "8a", 0, 0, 0], ["P", "16b", 0.112, 0.0626, 0.1625], ["S", "16b", 0.013, 0.23, 0.1722], ["S", "16b", 0.0182, 0.2178, 0.9879], ["S", "16b", 0.0182, 0.2713, 0.329]], "relaxed_in": "r²SCAN+rVV10", "starting_structure": "a calculated one from the Materials Project"}, "ground_state": {"method": "r²SCAN+rVV10", "program": "our DFT code", "energy_above_hull_meV_per_atom": 0, "magnetic_order": "none"}, "notes_on_the_results": {"notes": ["Part of P 3p lies far down, among the s bands, which pull its lower mark down to −13.0 eV, and can pull its centre too, which comes out at −7.22 eV, so neither is given as a value.", "Part of Ti 3d lies far down, among the s bands, which pull its lower mark down to −7.6 eV, so that isn't given as a value.", "The remaining notes are on the crystal's structure and ground state.", "The crystal's relaxation began in space group P1 with 18 atoms in the primitive cell, and ended within 0.03 Å of the higher symmetry of space group Fdd2.", "Learned potentials relaxed some other structures of this formula and put them higher, and DFT didn't calculate them, so one may still be lower."]}, "run_times": {"this_property": ["Our DFT code, r²SCAN+rVV10 single point with density of states (18 atoms, 48 k-points, 486-point k-mesh for the density of states): 2.2 min on 16 vCPUs (AMD EPYC)."]}}